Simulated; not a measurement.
{"formula": "AmS2Br2", "space_group": "C2/m", "property": "magnetic ground state among collinear orders", "method": {"name": "r²SCAN+rVV10", "program": "dft", "known_error": "On compounds of Ce, Yb and the actinides in our tests, it told rightly whether a magnet has a net moment or is an antiferromagnet in 29 of 41, and gave moments to 30 of 43 that have no magnetic order."}, "notes": ["The moments are spins alone, and a site's is that within a sphere whose radius is about 0.4 of its atom's shortest bond.", "A label such as S1 counts that element's sites, in the structure's order.", "The values with spin–orbit coupling rest on a further run, with no atom moved and the spins started along c. All the others leave it out.", "Nearly all the compounds of Am from which the hull is built are copies of like elements' compounds, so a missing competing phase is likelier than usual.", "A partly filled 5f shell has several states in r²SCAN, and a calculation can end in one that is up to 0.1 eV per atom above the lowest, with another gap and another ranking of the magnetic orders. In our tests against measurement, r²SCAN bound trivalent americium too weakly, by about 0.8 eV for each Am atom, and tetravalent by 0.4. So it can make americium divalent where it really isn't.", "The moments on americium are the spins alone, without the orbital moment. In trivalent americium, the usual kind, the orbital moment cancels the spin, so americium may really have no moment.", "r²SCAN puts the filled 5f levels of americium too high and the empty ones too low, so the real gap may be much wider than r²SCAN's, as it was by 1.5 to 2 eV in our tests of three dioxides.", "With spin–orbit coupling a gap in r²SCAN+rVV10 is usually too narrow, so it needn't be nearer the real one than the gap without."], "caution": "Some of these results are doubtful; see the notes after them.", "values": {"magnetic_order": "antiferromagnetic", "kind_of_order_is_decided_in_this_method": true, "net_moment_μB_per_formula_unit": 0.0, "site_moments_μB": {"Am": [5.74, -5.74], "S1": [0.2, -0.2], "S2": [0.22, -0.22], "Br": [0.08, -0.08]}, "with_spin_orbit": {"sizes_of_spin_moments_μB": {"Am": 5.51, "S": 0.19}}, "without_it_on_the_same_k_points": {"sizes_of_spin_moments_μB": {"Am": 5.74, "S": 0.21}}, "list_of_orders": [{"order": "the ground state's order (spins opposed in none of the Am–Am pairs at 3.89 Å, none at 4.35 Å and all at 7.02 Å)", "energy_meV_per_magnetic_atom": -1.0}, {"order": "parallel spins", "energy_meV_per_magnetic_atom": 0}, {"order": "spins opposed in none of the Am–Am pairs at 3.89 Å, half at 4.35 Å and none at 7.02 Å", "energy_meV_per_magnetic_atom": 10.1}, {"order": "spins opposed in none of the Am–Am pairs at 3.89 Å, half at 4.35 Å and all at 7.02 Å", "energy_meV_per_magnetic_atom": 12.5}, {"order": "spins opposed in all of the Am–Am pairs at 3.89 Å, none at 4.35 Å and all at 7.02 Å", "energy_meV_per_magnetic_atom": 32}]}, "structure": {"cell": {"a": 7.177, "b": 12.7, "c": 7.049, "beta": 112.06}, "sites": [["Am", "4g", 0, 0.1532, 0], ["S", "4i", 0.1409, 0, 0.3181], ["S", "4i", 0.3074, 0, 0.1454], ["Br", "8j", 0.2685, 0.3117, 0.2519]], "relaxed_in": "r²SCAN+rVV10", "starting_structure": "a guess, made by putting other elements into another crystal's structure, with its cell estimated from like compounds, by learned potentials and a fit to DFT's volumes"}, "ground_state": {"method": "r²SCAN+rVV10", "program": "dft", "energy_above_hull_meV_per_atom": 84}, "notes_on_the_results": {"notes": ["By their coarse meshes of k-points, the list's energies can be several meV off.", "The crystal's relaxation moved far from the starting structure.", "Spins are parallel out to 4.35 Å, and opposed in all of the Am–Am pairs at 7.05 Å and in none at 7.18 Å. The spins form alternating (001) layers, 6.5 Å apart.", "This is the lowest state found from 17 collinear starts. The list's distances and energies, per Am, are from rougher runs with fewer k-points, on the structure relaxed from parallel spins. With the two compared states relaxed and with the full k-points, this state lies 1.3 meV per Am below parallel spins. The list leaves out further states, from +23 up."]}}